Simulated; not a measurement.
{"formula": "Y2O2(CN2)", "space_group": "P-3m1", "property": "Seebeck coefficient against doping and temperature", "of": {"carriers": "electrons"}, "method": {"name": "Boltzmann equation at a constant relaxation time, on HSE06's bands with spin–orbit coupling, as our own script fitted them to its levels and r²SCAN's", "program": "The DFT code and BoltzTraP2 26.3.1", "known_error": "In our only tests with gaps over 1 eV in r²SCAN, on three oxides and TiCoSb, whose gaps reach 2.2 eV, it fell short of all 14 measured coefficients, typically by a third. Our checks add no k-points between the lines that a note describes, so a value can occasionally be off by several times what they show, above all where many bands cross near an edge, as in a supercell."}, "notes": ["Each mass is that of one parabolic band with as many electrons and the same conductivity or Seebeck coefficient.", "The values without an axis are for grains of all orientations side by side.", "While one sign of carrier conducts, the coefficient depends on how the relaxation time changes with energy, and not on its length. The second set of values has scattering in proportion to the density of states, which in doped crystals missed measurements by more, nearly always falling short, and sometimes had the wrong sign.", "Doping only moves the Fermi level in the static crystal's bands, which is crude at 10²¹ per cm³. Phonon drag and polarons are left out, and whether the crystal can be so doped or so heated isn't calculated.", "The remaining notes are on the crystal's structure and ground state.", "The gap in r²SCAN is typically 20 to 30% too narrow, by our tests."], "caution": "Some of these results are doubtful; see the notes after them.", "values": {"net_doping_per_cm3": [1e+18, 1e+19, 1e+20, 1e+21], "seebeck_coefficient_microvolt_per_K": {"300 K": [-467, -273, -108, -34], "600 K": [-564, -367, -183, -71], "900 K": [-627, -429, -240, -106]}, "seebeck_coefficient_with_scattering_by_density_of_states_microvolt_per_K": {"300 K": [-416, -223, -67, 21], "600 K": [-505, -308, -128, 2], "900 K": [-559, -361, -172, -20]}, "seebeck_coefficient_by_axis_microvolt_per_K": {"a": {"300 K": [-470, -275, -112, -34], "600 K": [-570, -373, -189, -73], "900 K": [-634, -436, -246, -108]}, "c": {"300 K": [-455, -260, -89, -22], "600 K": [-532, -334, -144, -41], "900 K": [-580, -382, -190, -71]}}, "conductivity_over_relaxation_time_1e18_per_ohm_m_s": {"300 K": [0.036, 0.36, 3.4, 25], "600 K": [0.033, 0.33, 3.2, 24], "900 K": [0.03, 0.3, 2.9, 23]}, "conductivity_over_relaxation_time_by_axis_1e18_per_ohm_m_s": {"a": {"300 K": [0.044, 0.44, 4.3, 35], "600 K": [0.042, 0.42, 4.1, 34], "900 K": [0.04, 0.4, 3.9, 32]}, "c": {"300 K": [0.019, 0.19, 1.6, 4.7], "600 K": [0.015, 0.15, 1.3, 4.6], "900 K": [0.011, 0.11, 0.99, 4.5]}}, "fermi_level_above_the_conduction_band_bottom_eV": {"300 K": [-0.07, -0.01, 0.09, 0.36], "600 K": [-0.21, -0.09, 0.06, 0.34], "900 K": [-0.37, -0.19, 0.01, 0.31]}, "conductivity_mass_in_electron_masses": {"300 K": [0.79, 0.79, 0.83, 1.1], "600 K": [0.85, 0.85, 0.89, 1.2], "900 K": [0.93, 0.93, 0.97, 1.2]}, "seebeck_mass_in_electron_masses": {"300 K": [0.81, 0.82, 0.85, 1.1], "600 K": [0.86, 0.87, 0.89, 1.2], "900 K": [0.94, 0.94, 0.97, 1.3]}, "highest_power_factor_over_relaxation_time_1e10_W_per_m_K2_s": {"300 K": 4.0, "600 K": 12, "900 K": 26}, "doping_at_that_power_factor_per_cm3": {"300 K": 8e+19, "600 K": 1e+21, "900 K": 1e+21}, "seebeck_coefficient_at_that_power_factor_microvolt_per_K": {"300 K": -124, "600 K": -71, "900 K": -106}, "with_a_coefficient_of_at_least_100_microvolt_per_K": {"highest_power_factor_over_relaxation_time_1e10_W_per_m_K2_s": {"600 K": 11}, "doping_at_that_power_factor_per_cm3": {"600 K": 2e+20}, "seebeck_coefficient_at_that_power_factor_microvolt_per_K": {"600 K": -130}}, "gap_of_these_bands_eV": 5.19}, "structure": {"cell": {"a": 3.708, "c": 8.18}, "sites": [["Y", "2d", "1/3", "2/3", 0.3226], ["C", "1a", 0, 0, 0], ["O", "2d", "1/3", "2/3", 0.6033], ["N", "2c", 0, 0, 0.15]], "relaxed_in": "r²SCAN", "starting_structure": "a calculated one from the Materials Project"}, "ground_state": {"method": "r²SCAN", "program": "dft", "energy_above_hull_meV_per_atom": 0, "magnetic_order": "none"}, "notes_on_the_results": {"notes": ["The bands are r²SCAN's, corrected by a fit to HSE06's own levels at 60 k-points. Near the edges the fit misses a point that is left out of it by about 1 meV, on average.", "The bands have a gap of 5.19 eV, against a gap of 4.37 eV in r²SCAN with spin–orbit coupling.", "Within 0.3 eV of their bottom, the conduction bands have minima at Γ (one valley).", "The sums count the calculated bands' states within 1.2 eV of the band edges, with BoltzTraP2's limit on the Fermi function's argument (fd._FD_XMAX) set to 60. For the second set, our script finds the mean squared velocity at each energy in bins of 0.005 meV, on up to eight randomly shifted k-meshes.", "BoltzTraP2 interpolated the bands from 732 k-points that symmetry leaves distinct, and misses further points near the edges by about 1 meV. The crystal's lattice planes lie up to 8.2 Å apart, so each k-point near a band edge was put on a line of 16 across the zone, at right angles to those planes. As a check, the sums were repeated with lines of half as many, and with a Fourier series that is smoother from one line to the next, each time with other random shifts. That changes the given tables of Seebeck coefficients and conductivities by 1% or less, with a coefficient's size taken as at least 86 μV/K and at most 500.", "The highest power factor is sought among the dopings of 10¹⁷ to 10²¹ per cm³ that give the coefficient the carriers' own sign, and leave the Fermi level within 0.5 eV of the gap. At 600 and 900 K it is still rising at one of those limits. At 600 K its coefficient is under 100 μV/K in size, so the carriers' own conduction of heat would leave a poor thermoelectric."]}, "run_times": {"this_property": ["r²SCAN+SOC single point with band energies, 5 runs (7 atoms, 108 k-points): from 7 s (bands at 54 k-points) to 15 s (bands at 207 k-points) on 16 vCPUs, summing to 57 s.", "r²SCAN+SOC single point with band energies, 2 runs (7 atoms, 108 k-points): 10 s (bands at 12 k-points) and 11 s (bands at 3 k-points) on 4 vCPUs (AMD EPYC).", "Gaussian-process model of a hybrid's correction to the bands, 3 runs: 1 to 2 s each on 4 vCPUs, summing to 4 s.", "HSE06+SOC single point with band energies, 2 runs (7 atoms, 75 k-points, light settings): 37 s (bands at 20 k-points) and 45 s (bands at 28 k-points) on 16 vCPUs (AMD EPYC).", "BoltzTraP2, band interpolation and Boltzmann transport, 3 runs (7 atoms, 5 bands): from 22 s (372 irreducible k-points) to 27 s (732 irreducible k-points) on 4 vCPUs (AMD EPYC), summing to 71 s.", "BoltzTraP2, band interpolation and search for valleys (7 atoms, 5 bands, 117 irreducible k-points): 4 s on 4 vCPUs (AMD EPYC).", "Together these used 44 vCPU-minutes."]}}